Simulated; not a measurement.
{"formula": "BaAg2F8", "space_group": "I422", "property": "band gap", "method": {"name": "HSE06, without phonons or spin–orbit coupling, but for the values that name the coupling", "program": "dft", "known_error": "In our one test on a compound with trivalent Cu, Ag or Au, the mixed-valent AgO, HSE06's gap was a few tenths of an eV narrower than the measured one, though it often overstates other metals' gaps between d levels."}, "notes": ["If this gap lies between the filled and the empty d levels of Ag, excitations within that shell can absorb light far below it.", "Coordinates of k are in the reciprocal axes of the conventional cell."], "caution": "The crystal's structure or ground state is in some doubt; see the notes after the results.", "values": {"band_gap_eV": 3.76, "gap_type": "indirect", "valence_top_at": "zone-boundary point k = (0, 0, 1)", "conduction_bottom_at": "zone-boundary point k = (0.5, 0.5, 0)", "least_direct_gap_eV": 3.87, "least_direct_gap_at": "zone-boundary point k = (0, 0, 1)", "band_gap_with_spin_orbit_eV": 3.74}, "structure": {"cell": {"a": 5.654, "c": 12.135}, "sites": [["Ag", "4d", 0, 0.5, 0.25], ["Ba", "2a", 0, 0, 0], ["F", "16k", 0.1694, 0.3248, 0.8603]], "relaxed_in": "r²SCAN", "starting_structure": "a calculated one, made by putting other elements into a structure from the Materials Project or the Crystallography Open Database and relaxing it with the learned potential PET-OMat"}, "ground_state": {"method": "r²SCAN", "program": "dft", "energy_above_hull_meV_per_atom": 18, "band_gap_eV": 2.12, "magnetic_order": "none"}, "notes_on_the_results": {"notes": ["The gap with spin–orbit coupling is HSE06's, less the 0.02 eV that the coupling takes from the gap in r²SCAN on this structure.", "In hindsight, the test on AgO probably shows no error of HSE06's.", "The remaining notes are on the crystal's structure and ground state.", "The crystal lies 18 meV per atom above another structure of this formula, one built by analogy with a form of BaAu₂F₈, in space group I-4."]}, "run_times": {"this_property": ["HSE06 single point with band energies (11 atoms, 75 k-points, bands at 6 k-points): 36 s on 16 vCPUs (AMD EPYC).", "r²SCAN+SOC single point with band energies (11 atoms, 75 k-points, with a search for the band edges over many further k-points): 27 s on 16 vCPUs (AMD EPYC).", "Together these used 17 vCPU-minutes.", "Of these, the runs added for a study of the band edges with spin–orbit coupling (methods run: r²SCAN+SOC) used 7.2 vCPU-minutes.", "A calculation may also rest on runs that weren't added for it."]}}